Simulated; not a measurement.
{"formula": "KNa2SmI6", "space_group": "R3", "property": "relaxed structure and formation energy", "method": {"name": "r²SCAN+rVV10", "program": "our DFT code"}, "notes": ["A learned potential took the relaxation's first steps, and DFT finished it. No distortion of lower symmetry was looked for, except any that an order of spins or orbitals brings, so the crystal may be unstable against one.", "The values with spin–orbit coupling rest on a further run, with no atom moved. All the others leave it out. In our tests on six compounds, our DFT code and VASP differed by 0.01 eV per atom on average in the coupling's effect on the formation energy.", "The hull is built from a list of measured and predicted phases of these elements, in the same method. Most of those were relaxed by a learned potential and then loosely by DFT, which in a few left the potential's cell as it was.", "A label such as Na1 counts that element's sites, in the structure's order.", "The formation energy is relative to bcc K, bcc Na, rhombohedral Sm and solid I₂.", "Our list of phases has no other structure of this formula, so none was compared.", "Sm is calculated as trivalent, with its 4f electrons held in the core, so their moment and levels are left out. Its PAW file is pslibrary's, regenerated with an added f projector that was set by agreement with VASP.", "Holding 4f in the core leaves false steps in formation energy from one lanthanide to the next. The energy above the hull mostly cancels these steps. A frozen 4f shell overstates the lanthanides' contraction. In our r²SCAN tests against measured cells, insulators' volumes were typically 2% too large with Pr or Nd and 1 to 2% too small with Dy to Tm, against 0.5% too large with Y, La or Lu. Sm's empty 4f level may really lie below the conduction band, and narrow the gap.", "The gap in r²SCAN+rVV10 is usually too narrow, unless a real 4f level lies inside it.", "With spin–orbit coupling a gap in r²SCAN+rVV10 is usually too narrow, so it needn't be nearer the real one than the gap without.", "Its values with spin–orbit coupling are our DFT code's without it, plus the changes that VASP finds in r²SCAN, since our DFT code can't add it with our PAW files that hold 4f electrons in the core."], "structure": {"cell": {"a": 8.012, "c": 22.07}, "sites": [["K", "3a", 0, 0, 0], ["Na", "3a", 0, 0, 0.1878], ["Na", "3a", 0, 0, 0.6994], ["Sm", "3a", 0, 0, 0.513], ["I", "9b", 0.0108, 0.3375, 0.1051], ["I", "9b", 0.0543, 0.7073, 0.2672]], "relaxed_in": "r²SCAN+rVV10", "before_relaxation": {"source": "a calculated one from the Alexandria database", "space_group": "R3", "cell": {"a": 8.211, "c": 22.528}, "sites": [["K", "3a", 0, 0, 0], ["Na", "3a", 0, 0, 0.1912], ["Na", "3a", 0, 0, 0.7027], ["Sm", "3a", 0, 0, 0.5136], ["I", "9b", 0.0165, 0.3401, 0.1075], ["I", "9b", 0.0596, 0.705, 0.2675]]}}, "values": {"formation_energy_eV_per_atom": -1.556, "energy_above_hull_meV_per_atom": 37, "band_gap_eV": 3.78, "gap_is_direct": false, "least_direct_gap_eV": 3.83, "density_g_per_cm3": 4.05, "volume_Å3_per_atom": 40.9, "magnetic_order_without_4f_moments": "none", "formation_energy_with_spin_orbit_eV_per_atom": -1.537, "band_gap_with_spin_orbit_eV": 3.44, "least_direct_gap_with_spin_orbit_eV": 3.49, "dimensions_of_bonding": 3, "is_polar": true, "nearest_neighbours_Å": {"Sm–I": 3.09, "Na–I": 3.13, "K–I": 3.38}, "neighbours": {"K": "6 I (3 at 3.38 and 3 at 3.53 Å) [KI₆ octahedron, angles 82 to 103°]", "Na1": "6 I (3 at 3.13 and 3 at 3.23 Å) [NaI₆ octahedron, angles 83 to 95°]", "Na2": "6 I (3 at 3.17 and 3 at 3.25 Å) [NaI₆ octahedron, angles 80 to 97°]", "Sm": "6 I at 3.09 Å [SmI₆ octahedron, angles 85 to 95°]", "I1": "1 Sm at 3.09 Å, 2 Na at 3.17 and 3.23 Å and 1 K at 3.53 Å", "I2": "1 Sm at 3.09 Å, 2 Na at 3.13 and 3.25 Å and 1 K at 3.38 Å"}, "lowest_mixture_of_other_formulas": [{"formula": "NaI", "space_group": "Fm-3m", "share_of_atoms": 0.4, "formation_energy_eV_per_atom": -1.472, "structure_is_from": "the Materials Project"}, {"formula": "K2SmI5", "space_group": "Pnma", "share_of_atoms": 0.4, "formation_energy_eV_per_atom": -1.692, "structure_is_by_analogy": true}, {"formula": "SmI3", "space_group": "Cmcm", "share_of_atoms": 0.2, "formation_energy_eV_per_atom": -1.639, "structure_is_by_analogy": true}], "energy_above_that_mixture_meV_per_atom": 37}, "notes_on_the_results": {"notes": ["Through its 6 I, Na1 shares edges with 3 Sm, and corners with 6 Na (Na–I–Na 128 to 144°). Through its 6 I, Na2 shares a face with 1 Sm, and corners with 6 Na (Na–I–Na 128 to 144°) and 3 Sm. Through its 6 I, Sm shares a face with 1 Na, edges with 3 Na, and corners with 3 Na. That count leaves out K.", "No moments survive from a start with parallel spins.", "The band gap is indirect, from Γ to the zone-boundary point k = (0.5, 0, 0.5). The least direct gap lies at Γ. Here k is in the reciprocal axes of the conventional cell.", "In VASP's r²SCAN, the gap with spin–orbit coupling is 3.46 eV, against 3.81 eV without it. Its band edges weren't searched for again with spin–orbit coupling, so its gap with that may be too wide."], "on_the_method": {"known_error": "On compounds with a large volume per atom in our tests, it missed measured formation enthalpies by 0.06 eV per atom and volumes by 1.7% on average. Its competing phases and elements may have used any of our builds. Put on one zero, their energies agreed within 0.13 meV per atom in nine of ten, but about one magnetic run in fifty ended in another state."}}, "run_times": {"relaxation_and_ground_state": ["The learned potential PET-OMat, first guess at the structure, which DFT may not use (10 atoms): 9 s on 4 vCPUs (AMD EPYC).", "Our DFT code, r²SCAN+rVV10 single point (10 atoms, 25 k-points, spin-polarised): 30 s on 4 vCPUs (Intel Xeon).", "Our DFT code, r²SCAN+rVV10 relaxation (10 atoms, 25 k-points, 6 steps): 25 s on 4 vCPUs (Intel Xeon).", "Our DFT code, r²SCAN+rVV10 relaxation (10 atoms, 100 k-points, 2 steps): 15 s on 16 vCPUs (Intel Xeon).", "Our DFT code, r²SCAN+rVV10 single point with band energies (10 atoms, 25 k-points, bands at 44 k-points): 6 s on 16 vCPUs (AMD EPYC).", "Our DFT code, r²SCAN+rVV10 single point with band energies, 2 runs (10 atoms, 25 k-points): 32 s (bands at 15 k-points) and 36 s (bands at 25 k-points) on 4 vCPUs (Intel Xeon)."]}}